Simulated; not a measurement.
{"formula": "TaMoS4", "space_group": "Cmm2", "property": "Bader charges", "method": {"name": "r²SCAN+rVV10, with Bader's analysis of the density", "program": "our DFT code", "known_error": "In our tests on over 100 crystals, our DFT code's and VASP's mean charges of an element differed by 0.01 e in the median, and by about 0.3 e at most, in perchlorates, where our DFT code's match a calculation with all the electrons."}, "notes": ["Sites are numbered by element in the order of the structure's list, and are given only where an element's atoms differ by 0.05 e or more.", "A Bader charge is not an oxidation state: in a salt it's usually smaller, and in an alloy it also counts how the atoms share the space.", "Our own script averages the atoms' charges, and gives any maximum of the density on a bond between two like atoms of a non-metal or metalloid to those atoms.", "The values leave out spin–orbit coupling.", "The remaining notes are on the crystal's structure and ground state.", "r²SCAN+rVV10 can choose the wrong magnetic order, or give one to a crystal that really has none."], "caution": "The crystal's structure or ground state is in some doubt; see the notes after the results.", "values": {"mean_charges_e": {"Ta": 1.89, "Mo": 1.3, "S": -0.8}, "charges_of_unlike_sites_e": {"S1": -0.76, "S2": -0.84}, "mean_basin_volumes_Å3": {"Ta": 12.1, "Mo": 12.9, "S": 22.2}}, "structure": {"cell": {"a": 3.268, "b": 12.354, "c": 5.647}, "sites": [["Ta", "2a", 0, 0, 0], ["Mo", "2b", 0, 0.5, 0.4913], ["S", "4e", 0, 0.1235, 0.6582], ["S", "4e", 0, 0.3737, 0.1638]], "relaxed_in": "r²SCAN+rVV10", "starting_structure": "a calculated one from the Open Quantum Materials Database"}, "ground_state": {"method": "r²SCAN+rVV10", "program": "our DFT code", "energy_above_hull_meV_per_atom": 14, "magnetic_order": "antiferromagnetic"}, "notes_on_the_results": {"notes": ["The remaining notes are on the crystal's structure and ground state.", "Another structure of this formula, one from the Materials Project in space group Pm, lies 6 meV per atom below the crystal.", "In r²SCAN+rVV10, a gap as narrow as this crystal's is often half the real one, or less."]}, "run_times": {"this_property": ["Our DFT code, r²SCAN+rVV10 single point with Bader charges (12 atoms, 480 k-points, spin-polarised): 54 s on 16 vCPUs (AMD EPYC)."]}}